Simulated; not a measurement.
{"formula": "Sr6SnO8", "space_group": "Fm-3m", "property": "point defect", "of": {"defect": "Al on Sn's site"}, "method": {"name": "r²SCAN supercell at one k-point, searched from several starting structures in PBEsol, relaxed in VASP, given its energies by single points in our DFT code, corrected for its size, and set against HSE06's band edges", "program": "VASP 6.6.1 for the supercells' structures, with our DFT code for their energies, our DFT code for the band edges and the permittivity, and pydefect 0.10.1 for the correction", "known_error": "Twenty-four acceptors' levels were 0.26 eV from measured ones on average, and mostly too deep, and localised holes were up to 0.8 eV too deep; formation energies were 0.5 eV off for Schottky and Frenkel pairs, nearly all in halides, and a like calculation of neutral oxygen vacancies was 0.8 eV off. All those tests but the oxygen vacancies' had VASP's energies for the supercells, and not our DFT code's. The cells weren't relaxed again in our DFT code, which would usually change the energies only slightly. A capture's relaxation and emission peak are more sensitive to that."}, "notes": ["O₂ is taken as no richer than at 1000 K and 1 bar, and all else is at 0 K.", "Each charge's spin was chosen at a k-point that splits degenerate levels, and in PBEsol unless another came close there, so a higher one may be the true one. This Al has no valence electron left to give once the defect's charge is −1, so at +1 the further holes are on the host's atoms. Only the nearest neighbours are listed, so longer bonds may be left out. HSE06 often makes so wide a gap too narrow, by a few tenths of an eV or, in the widest, by over 2 eV, so levels may lie further from one edge or both than is given, and one just inside the true gap may be missed. The edges' error also passes into the formation energies of charged states, and of those with a shallow or localised carrier.", "The remaining notes are on the crystal's structure and ground state.", "The gap in r²SCAN is typically 20 to 30% too narrow, by our tests."], "caution": "Some of these results are doubtful; see the notes after them.", "structure": {"cell": {"a": 10.135}, "sites": [["Sr", "24d", 0, 0.25, 0.25], ["Sn", "4a", 0, 0, 0], ["O", "8c", 0.25, 0.25, 0.25], ["O", "24e", 0.2105, 0, 0]], "relaxed_in": "r²SCAN", "starting_structure": "a calculated one, made by putting other elements into a structure from the Materials Project or the Crystallography Open Database and relaxing it with the learned potential PET-OMat"}, "values": {"host_band_gap_eV": 3.97, "stable_charges": [1, 0, -1], "further_charges_may_be_stable": true, "transition_levels": [{"charges": "+1/0", "above_valence_band_eV": null, "below_conduction_band_eV": null}, {"charges": "0/-1", "above_valence_band_eV": 1.57, "below_conduction_band_eV": 2.4, "kind": "hole localised at the defect"}], "formation_energy_with_fermi_level_at_valence_band_top_eV": {"+1": null, "0": 2.44, "-1": 4.01}, "formation_energy_with_fermi_level_in_mid_gap_eV": 2.03, "growth_for_these_energies": {"favours_the_defect": "most", "chemical_potentials_from_elements_at_0_K_eV": {"Al": -7.09, "Sn": -4.39}, "in_equilibrium_with": ["the phases into which the crystal would decompose, in its place", "O₂ gas at 1000 K and 1 bar", "solid SrO from the Materials Project", "solid Sr₂SnO₄ from the Materials Project", "solid Sr₁₀Al₆O₁₉ from the Materials Project"]}, "unpaired_electrons": {"+1": null, "0": 1, "-1": 0}, "capture_of_a_carrier": {"charge_before": 0, "captures": "electron", "zero_phonon_line_eV": 2.39, "relaxation_energy_eV": 1.25, "mean_phonon_energy_meV": 50, "huang_rhys_factor": 25.0, "classical_barrier_to_nonradiative_capture_eV": 0.26, "emission_peak_if_radiative_eV": 1.15, "emission_width_at_300_K_eV": 0.68}}, "ground_state": {"method": "r²SCAN", "program": "our DFT code", "energy_above_hull_meV_per_atom": 31, "magnetic_order": "none"}, "notes_on_the_results": {"notes": ["Charges from +3 to −1 were calculated, in a supercell of 60 atoms whose images lie 10.1 Å apart. There, at one mean-value k-point, away from Γ, VASP relaxed 18 defect structures with PBEsol, and then, with r²SCAN, the best at each charge that the defect held. A relaxation stops, often at its first step in the second functional, once it is predicted to gain under 4 meV more in the first or 8 meV in the second, and that gain is counted. One that runs out of steps may have up to 50 meV left. The size correction (after Kumagai and Oba) uses a static permittivity of 12.1.", "Aligned by the mean electrostatic potential, HSE06's valence-band top lies 0.79 eV below r²SCAN's, and its conduction-band bottom 0.28 eV above r²SCAN's, whose gap is 2.90 eV with the supercell's settings. These values leave out spin–orbit coupling, which hardly changes the ground state's gap. Unless it is said below, a deep level stays put while those edges move, so its depth changes by that edge's shift.", "The formation energies and levels are from single points in our DFT code with r²SCAN, at the same k-point, on the structures that VASP relaxed: the perfect cell's and the defect's at charges of +3, +2, +1, 0 and −1, and also as the trapped hole distorts it. The elements' energies are our DFT code's too, as the chemical potentials are. The structures, the spins, the orbitals that decide which states count and the relaxation that follows a capture are VASP's. So are r²SCAN's own gap and band edges above, and the energy by which the perfect crystal traps a carrier, which therefore compares only roughly with the energies here.", "The level (+1/0) isn't settled, since if the localised hole comes out too deep, it comes out too near the valence band. At the level (0/−1) the hole is localised on a pair of O that were 2.91 Å apart. Its energy is taken from the orbital that it empties, in the distorted cell with that orbital filled, since r²SCAN would spread it out, and moves with the valence-band top from r²SCAN to HSE06.", "At a charge of −1, it has 6 O at 2.03 to 2.07 Å, where Sn had 6 O at 2.13 Å. At a charge of +1, it has 6 O at 1.85 to 2.04 Å, where Sn had 6 O at 2.13 Å, and lies 0.3 Å off the site, and 2 O atoms have moved 0.7 to 0.8 Å off their sites, and two O have formed a bond of 1.54 Å. At a charge of +2, with one unpaired electron and 61% of the atoms' spin on three O, it has 6 O at 1.83 to 2.03 Å, where Sn had 6 O at 2.13 Å, and lies 0.3 Å off the site, and 2 O atoms have moved 0.7 to 0.8 Å off their sites, and two O have formed a bond of 1.50 Å. At a charge of 0 the defect has the localised hole. It is shared by two O, which close from 2.91 to 2.47 Å and hold 45% of its orbital each.", "These energies put the crystal 31 meV per atom above its competing phases of other formulas, so it is taken as level with them, which narrows the chemical potentials' range or fixes them.", "At a charge of 0 the defect can capture an electron from the conduction-band bottom, which frees 2.39 eV. The atoms then move, by 2.8 amu^½ Å in mass-weighted distance, and give 1.25 eV to phonons, so the emission peaks at 1.15 eV. Of that relaxation, 0.40 eV is the correction for the cell's size, mostly for the ions' polarisation beyond it. The motion and its forces are only those within the cell. By the forces that set off that motion, the phonons' mean energy is 50 meV, and so the Huang–Rhys factor is 25. That makes the band 0.59 eV wide at half its height in the cold, and 0.68 eV at 300 K. The two states' parabolas cross 0.26 eV up, which is the classical barrier to capture without light. Any error in HSE06's gap passes into these energies. Stiff modes rule the phonons' mean energy, so the Huang–Rhys factor is a lower bound. In our tests in GaN, this method's emission peaks were 0.15 to 0.9 eV too low.", "The spin isn't settled, since with two unpaired electrons the charge of +1 lies only about 0.15 eV higher than with none.", "At a charge of +2 the last hole lies on the host, is repelled by the defect, and is bound by less than the valence-band top moves from r²SCAN to HSE06, so that charge isn't counted. By this method a hole also traps itself in the perfect crystal, by 0.61 eV, so no more than the rest of its depth binds it to the defect. Whether a charge more positive than +1 is stable isn't known, since that turns on an energy that this method can't give.", "With two or more holes, this defect may have a lower structure than the search found, since two O atoms can then bond, and not every pair was tried. So the values that this is likeliest to change aren't given, and the others are for the structures that were found."]}, "run_times": {"this_property": ["Our DFT code, r²SCAN single point (15 atoms, 4×4×4 k-mesh): 11 s on 4 vCPUs (Intel Xeon 6975P-C).", "Our DFT code, HSE06 single point (15 atoms, 4×4×4 k-mesh): 19 s on 16 vCPUs (Intel Xeon 6975P-C).", "Our DFT code, r²SCAN single point with band energies (15 atoms, 4×4×4 k-mesh, bands at 4 k-points): 7 s on 4 vCPUs (Intel Xeon Platinum 8488C).", "Our DFT code, r²SCAN DFPT Γ-point phonons, permittivity and Born charges with their ground state (15 atoms, 4×4×4 k-mesh, further k-points of its own for the field's response): 35 s on 16 vCPUs (AMD EPYC).", "pydefect, finite-size charge corrections, 29 runs: 2 to 6 s each on 4 vCPUs, summing to 92 s.", "Our DFT code, r²SCAN single point, 7 runs (60 atoms, 1 k-point): from 49 s (charged cell) to 2.4 min (spin-polarised) on 4 vCPUs (Intel Xeon), summing to 8.4 min.", "Our DFT code, r²SCAN single point with band energies (15 atoms, 4×4×4 k-mesh, bands at 14 k-points): 24 s on 4 vCPUs (Intel Xeon).", "Its runs, timed or not, include those on the perfect crystal, and any on an element, but not those behind its hull of competing phases."]}}